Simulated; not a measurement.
{"formula": "Rh2PdPt9", "space_group": "P4/mmm", "property": "magnetocrystalline anisotropy and orbital moments", "method": {"name": "r²SCAN with spin–orbit coupling, in the projected form, by second variation, summed by tetrahedra, without the spins' canting", "program": "dft", "known_error": "On 20 ferromagnetic metals in our tests, given their measured structures and orders, it had the measured easy direction for 16 and the anisotropy constant within a factor of two for 10, but another order can reverse its sign. r²SCAN has no unique form for spins that can tilt. On 60 random magnets with small cells, in the DFT code but with smearing, older PAW data and coarser k-meshes, the spin–orbit part in its multicollinear form, which we trust less, differed from the projected form's by a median of 21%, and had the other sign for 6."}, "notes": ["With so heavy an element, second variation can be a third off a self-consistent result.", "The anisotropy is for 0 K, and includes the dipolar energy. We haven't tested the orbital moments against measurements.", "An element's sites are numbered as they come in the structure.", "The remaining notes are on the crystal's structure and ground state.", "r²SCAN can give a metal moments that are too large, or that the real one lacks, and can choose the wrong order."], "caution": "The crystal's structure or ground state is in some doubt; see the notes after the results.", "values": {"anisotropy_constant_MJ_per_m3": -1.08, "anisotropy_energy_meV_per_magnetic_atom": -0.61, "easy_plane_at_right_angles_to": "c", "direction_is_clear_of_the_k_point_error": true, "field_that_turns_it_out_of_the_plane_T": 6.7, "spin_magnetisation_T": 0.41, "orbital_moments_μB": {"spins along c": {"Rh": 0.033, "Pd": -0.015, "Pt1": 0.131, "Pt2": 0.1, "Pt3": 0.095, "Pt4": 0.087}, "spins along a": {"Rh": 0.042, "Pd": -0.025, "Pt1": 0.106, "Pt2": 0.096, "Pt3": 0.094, "Pt4": 0.098}}}, "structure": {"cell": {"a": 3.917, "c": 11.793}, "sites": [["Rh", "2g", 0, 0, 0.3326], ["Pd", "1a", 0, 0, 0], ["Pt", "1c", 0.5, 0.5, 0], ["Pt", "2e", 0, 0.5, 0.5], ["Pt", "2h", 0.5, 0.5, 0.3346], ["Pt", "4i", 0, 0.5, 0.1689]], "relaxed_in": "r²SCAN", "starting_structure": "a calculated one from the Alexandria database"}, "ground_state": {"method": "r²SCAN", "program": "dft", "energy_above_hull_meV_per_atom": 9, "magnetic_order": "ferromagnetic"}, "notes_on_the_results": {"notes": ["Spin–orbit coupling is added to the collinear state by second variation. In r²SCAN the spin moments within atomic spheres are Rh 1.07, Pd 0.35, Pt1 0.42, Pt2 0.50, Pt3 0.46, Pt4 0.42 μB. The magnetic atoms are taken to be those of Rh.", "The spins lie in the plane at right angles to c. Along c they cost 0.61 meV per magnetic atom more, so K = −1.08 MJ/m³, to within about 0.22 from the k-points and how they are summed.", "In meV per magnetic atom, the energy along a less that along c is made of −0.44 from spin–orbit coupling in second variation with smearing, −0.17 from removing the smearing and +0.00 from the dipolar fields between the atoms (without a sample's shape). Half the change in each element's spin–orbit energy is Rh +0.09, Pd +0.16, Pt −0.72. That splits what two elements cause together equally between them, and would add up to the first part if second order were exact.", "Orbital moments are means over a site's atoms, projected on orthogonalised (Löwdin) atomic orbitals, in second variation, and positive where parallel to the atom's spin.", "As a magnet it has no easy axis, and so no magnetic hardness.", "The dipolar part is summed over the spin density of the run without spin–orbit coupling. It leaves out each atom's field on itself, taking an atom to be all the points that lie nearest to it.", "In its projected form, r²SCAN sees the spin density only along the direction that is being tested, so a tilt of the spins away from that direction has no exchange field. Symmetry lets the spins cant when they lie along some of these directions. The projected form leaves out the energy of that canting, which can exceed the whole anisotropy, and reverse its sign.", "The finest k-mesh has 5,400 points. The directions' energies are summed on it by tetrahedra, which have no smearing but converge more slowly with the k-mesh. The density, the spin and orbital moments and the elements' shares have a Gaussian smearing of 0.1 eV. The PAW data and the cutoff, of 627 eV, are the defaults of the DFT code.", "The remaining notes are on the crystal's structure and ground state.", "The ground state leaves out spin–orbit coupling, which is strong on Rh, and can change or remove the moments, and with them the order and any gap.", "A further run with spin–orbit coupling ended with markedly other moments than the ground state's, which may or may not be the coupling's doing."]}, "run_times": {"this_property": ["r²SCAN single point (12 atoms, 200 k-points, spin-polarised): 37 s on 4 vCPUs (Intel Xeon).", "NumPy and SciPy, dipolar sum over the spin density: 8 s on 4 vCPUs (Intel Xeon).", "r²SCAN single point with force-theorem magnetic anisotropy, continued from the converged state, 2 runs (12 atoms, 200 k-points, spin-polarised): 6.3 min (1,600-point k-mesh for the non-self-consistent bands) and 14 min (5,400-point k-mesh for the non-self-consistent bands) on 4 vCPUs (Intel Xeon).", "Together these used 86 vCPU-minutes."]}}